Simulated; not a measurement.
{"formula": "Cs7Fe4F15", "space_group": "P2_1/c", "property": "altermagnetism and spin splitting", "method": {"name": "r²SCAN+U (U = 2.5 eV on Fe)", "program": "dft", "known_error": "Its classing of a given order agreed with a second analysis for all 137 antiferromagnets in our tests, so it is as sure as the calculated order and structure."}, "notes": ["The remaining notes are on the crystal's structure and ground state.", "In our tests on five chlorides and bromides, the gap in r²SCAN with a U was up to 1.5 eV too narrow. We have tested no fluoride, whose gap may be several eV too narrow.", "r²SCAN+U can choose the wrong magnetic order, or give one to a crystal that really has none."], "values": {"is_altermagnet": false, "largest_spin_moment_within_a_sphere_μB": 3.41, "best_other_order_less_best_altermagnet_meV_per_magnetic_atom": -3.2}, "structure": {"cell": {"a": 7.822, "b": 11.065, "c": 11.89, "beta": 92.39}, "sites": [["Cs", "2a", 0, 0, 0], ["Cs", "4e", 0.1582, 0.1511, 0.3039], ["Cs", "4e", 0.3281, 0.0021, 0.6686], ["Cs", "4e", 0.4996, 0.1805, 0.0275], ["Fe", "4e", 0.0771, 0.6647, 0.929], ["Fe", "4e", 0.2634, 0.672, 0.7271], ["F", "2c", 0, 0, 0.5], ["F", "4e", 0.0248, 0.6031, 0.7546], ["F", "4e", 0.1499, 0.2366, 0.5598], ["F", "4e", 0.1706, 0.7362, 0.0825], ["F", "4e", 0.1739, 0.6834, 0.3351], ["F", "4e", 0.3105, 0.591, 0.8972], ["F", "4e", 0.3365, 0.5204, 0.6408], ["F", "4e", 0.4933, 0.7439, 0.726]], "relaxed_in": "r²SCAN+U (U = 2.5 eV on Fe)", "starting_structure": "a measured one from the Crystallography Open Database"}, "ground_state": {"method": "r²SCAN+U", "program": "dft", "energy_above_hull_meV_per_atom": 9, "magnetic_order": "antiferromagnetic"}, "notes_on_the_results": {"notes": ["In the calculated order, spins are parallel out to 2.86 Å, and opposed in all of the Fe1–Fe2 pairs at 4.19 Å and in all of the Fe1–Fe1 pairs at 4.21 Å. An element's sites are numbered as they come in the structure. The real crystal's pattern can be another.", "It isn't an altermagnet, since an inversion takes one spin's atoms to the other's, which makes the two spins' bands the same at every k-point. Of the orders that were searched, the best altermagnet lies 3.2 meV per Fe higher. That compares the best order of each sort on the structure and k-points of the search's rougher runs, and so leaves out what each gains by relaxing."]}}